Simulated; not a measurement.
{"formula": "KCON5", "space_group": "P2_1/c", "property": "relaxed structure and formation energy", "method": {"name": "r²SCAN", "program": "dft", "known_error": "On compounds other than oxides and halides in our tests, it missed measured formation enthalpies by 0.06 eV per atom and volumes by 1.6% on average. Its competing phases and elements may have used any of our builds. Put on one zero, their energies agreed within 0.13 meV per atom in nine of ten, but about one magnetic run in fifty ended in another state."}, "notes": ["A learned potential took the relaxation's first steps, and DFT finished it. No distortion of lower symmetry was looked for, except any that an order of spins or orbitals brings, so the crystal may be unstable against one.", "The hull is built from a list of measured and predicted phases of these elements, in the same method. Most of those were relaxed by a learned potential and then loosely by DFT, which in a few left the potential's cell as it was.", "A label such as N1 counts that element's sites, in the structure's order.", "The formation energy is relative to bcc K, graphite, O₂ molecules and N₂ molecules.", "Our list of phases has no other structure of this formula, so none was compared.", "The gap in r²SCAN is typically 20 to 30% too narrow, by our tests."], "values": {"formation_energy_eV_per_atom": -0.008, "energy_above_hull_meV_per_atom": 569, "cohesive_energy_eV_per_atom": 4.41, "band_gap_eV": 1.72, "gap_is_direct": true, "least_direct_gap_eV": 1.72, "density_g_per_cm3": 2.17, "volume_Å3_per_atom": 13.14, "magnetic_order": "none", "dimensions_of_bonding": 3, "is_polar": false, "nearest_neighbours_Å": {"N–N": 1.28, "O–N": 1.28, "C–N": 1.34, "K–O": 2.87}, "neighbours": {"K": "4 O (3 at 2.87 to 3.00 and 1 at 3.36 Å) and 7 N at 2.93 to 3.35 Å [1 more N at 3.55 Å]", "C": "3 N (1 at 1.34, 1 at 1.35 and 1 at 1.36 Å)", "O": "1 N at 1.28 Å and 4 K (3 at 2.87 to 3.00 and 1 at 3.36 Å)", "N1": "1 N at 1.28 Å, 1 C at 1.35 Å (N–N–C 114°) and 1 K at 2.98 Å", "N2": "2 N at 1.32 and 1.34 Å (106° apart) and 1 K at 3.07 Å", "N3": "2 N at 1.32 and 1.33 Å (112° apart) and 2 K at 2.93 and 3.32 Å", "N4": "1 N at 1.33 Å, 1 C at 1.34 Å (N–N–C 106°) and 2 K at 3.12 and 3.14 Å", "N5": "1 O at 1.28 Å, 1 N at 1.34 Å and 1 C at 1.36 Å"}, "lowest_mixture_of_other_formulas": [{"formula": "N2", "space_group": "Pa-3", "share_of_atoms": 0.5, "formation_energy_eV_per_atom": -0.016, "structure_is_from": "the Materials Project"}, {"formula": "KCON", "space_group": "R-3c", "share_of_atoms": 0.5, "formation_energy_eV_per_atom": -1.138, "structure_is_from": "our own calculations"}], "energy_above_that_mixture_meV_per_atom": 569}, "structure": {"cell": {"a": 4.175, "b": 12.656, "c": 7.983, "beta": 94.68}, "sites": [["K", "4e", 0.1027, 0.2334, 0.4685], ["C", "4e", 0.2993, 0.5053, 0.66], ["O", "4e", 0.4424, 0.6789, 0.7565], ["N", "4e", 0.0639, 0.5376, 0.5445], ["N", "4e", 0.3077, 0.0262, 0.6455], ["N", "4e", 0.3504, 0.5753, 0.1792], ["N", "4e", 0.4118, 0.0908, 0.2024], ["N", "4e", 0.4718, 0.578, 0.7554]], "relaxed_in": "r²SCAN", "before_relaxation": {"source": "a calculated one from the Materials Cloud three-dimensional crystals database, as copied in the data set Massive Atomic Diversity", "space_group": "P2_1/c", "cell": {"a": 4.163, "b": 12.597, "c": 7.966, "beta": 94.7}, "sites": [["K", "4e", 0.0993, 0.2343, 0.4679], ["C", "4e", 0.3014, 0.5047, 0.6604], ["O", "4e", 0.4507, 0.6788, 0.7566], ["N", "4e", 0.0657, 0.5376, 0.5449], ["N", "4e", 0.3029, 0.025, 0.6445], ["N", "4e", 0.3484, 0.577, 0.1779], ["N", "4e", 0.4129, 0.0923, 0.2035], ["N", "4e", 0.4774, 0.5778, 0.756]]}}, "notes_on_the_results": {"notes": ["Its formula gives only the ratio of its atoms. Judged by their distances, some form C2N10O2 groups.", "No moments survive from a start with parallel spins.", "The band gap is direct, at the zone-boundary point k = (0.5, 0, 0). Here k is in the reciprocal axes of the conventional cell."]}, "run_times": {"relaxation_and_ground_state": ["The learned potential PET-MAD, first guess at the structure, which DFT may not use (32 atoms): 22 s on 4 vCPUs (AMD EPYC).", "r²SCAN single point, 2 runs (32 atoms): 16 s (24 k-points, spin-polarised) and 25 s (108 k-points) on 16 vCPUs (Intel Xeon).", "r²SCAN relaxation (32 atoms, 24 k-points, 10 steps): 19 s on 16 vCPUs (Intel Xeon).", "r²SCAN single point with band energies (32 atoms, 24 k-points, bands at 54 k-points): 25 s on 16 vCPUs (Intel Xeon).", "r²SCAN single point with band energies (32 atoms, 24 k-points, bands at 5 k-points): 27 s on 4 vCPUs (Intel Xeon).", "Together these used 26 vCPU-minutes."]}}